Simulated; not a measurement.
{"formula": "KLiZnP2O7", "space_group": "Pmc2_1", "property": "surface energy and band edges", "of": {"face": "(0 0 1)", "terminations": ["2 O, with Li2O at 0.42 Å beneath it as cut", "2 O, with KZn2O at 0.44 Å, 2 O at 0.85 Å and 2 P at 0.98 Å beneath it as cut"]}, "method": {"name": "r²SCAN on a slab", "program": "dft"}, "notes": ["The cut breaks 12.7 K–O (3.05 to 3.52 Å), 3.2 Li–O (1.94 Å) and 3.2 Zn–O (1.96 Å) bonds per nm², besides 3.2 K–O (3.49 to 3.57 Å) contacts, for the two new faces together.", "The slab's two sides differ, so its energy and stress are their means, and any pair of numbers is in the order of the terminations.", "The slab is bare and stoichiometric. A learned potential (PET-OMat) chose its cut.", "The remaining notes are on the crystal's structure and ground state.", "The gap in r²SCAN is typically 20 to 30% too narrow, by our tests."], "caution": "Some of these results are doubtful; see the notes after them.", "values": {"mean_surface_energy_J_per_m2": null, "ionisation_energy_eV": null, "electron_affinity_eV": null}, "structure": {"cell": {"a": 12.424, "b": 5.054, "c": 10.24}, "sites": [["K", "2a", 0, 0.0097, 0], ["K", "2b", 0.5, 0.5075, 0.2757], ["Li", "4c", 0.2509, 0.4632, 0.9868], ["Zn", "4c", 0.2493, 0.0387, 0.2835], ["P", "4c", 0.1174, 0.4733, 0.7304], ["P", "4c", 0.3825, 0.0307, 0.5359], ["O", "2a", 0, 0.4493, 0.2879], ["O", "2b", 0.5, 0.0592, 0.9835], ["O", "4c", 0.1245, 0.172, 0.7423], ["O", "4c", 0.1265, 0.4252, 0.0934], ["O", "4c", 0.1951, 0.391, 0.3256], ["O", "4c", 0.3057, 0.1173, 0.9443], ["O", "4c", 0.3747, 0.078, 0.1749], ["O", "4c", 0.3735, 0.3259, 0.5269]], "relaxed_in": "r²SCAN", "starting_structure": "a calculated one from the Materials Project", "slab": {"atoms": 96, "thickness_A": 20.5, "surface_cell": {"a": 5.05, "b": 12.42, "gamma": 90.0}}}, "ground_state": {"method": "r²SCAN", "program": "dft", "energy_above_hull_meV_per_atom": 0, "magnetic_order": "none"}, "notes_on_the_results": {"notes": ["As cut, the slab has an electric field inside, from a polar cut or from charge that passes between its sides, and it wasn't relaxed. Another termination of this face needn't have one. Such a field tilts a slab's levels, and makes its energy depend on its thickness. So its figures are unreliable, and none is given as a value."], "on_the_method": {"known_error": "None applies, since it gives no value."}}, "run_times": {"this_property": ["The learned potential PET-OMat, first guess at the structure, which DFT may not use (48 atoms): 11 s on 4 vCPUs (Intel Xeon).", "The learned potential PET-OMat, screening and relaxations of candidate slabs, 9 runs: from 9 s (at most 128 atoms) to 20 min (at most 200 atoms, 8 faces) on 16 vCPUs, summing to 63 min.", "r²SCAN single point, 17 runs: from 13 s (48 atoms, 28 k-points) to 20 min (192 atoms, 30 k-points, cell with vacuum) on 16 vCPUs, summing to 50 min.", "r²SCAN single point, 4 runs (48 atoms): from 50 s to 2.0 min (both of those: 24 k-points) on 4 vCPUs (Intel Xeon), summing to 4.6 min.", "r²SCAN relaxation in a fixed cell, 7 runs (cell with vacuum): from 57 s (144 atoms, 2 k-points, 10 steps) to 10 min (240 atoms, 4 k-points, 13 steps) on 16 vCPUs, summing to 28 min.", "r²SCAN single point with band energies, 3 runs (4 k-points, bands at 12 k-points, cell with vacuum): from 2.8 min (192 atoms) to 12 min (240 atoms) on 16 vCPUs, summing to 20 min.", "r²SCAN single point with band energies, 2 runs (48 atoms, bands at 1 k-point): 29 s (8 k-points) and 37 s (12 k-points) on 4 vCPUs (Intel Xeon).", "HSE06 single point with band energies (48 atoms, 8 k-points, bands at 1 k-point): 19 s on 16 vCPUs (AMD EPYC).", "HSE06 single point (144 atoms, 2 k-points, cell with vacuum): 4.2 min on 16 vCPUs (Intel Xeon).", "Together these used 45 vCPU-hours.", "These runs were for 7 cuts of its faces together."]}}